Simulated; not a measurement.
{"subject": "Diffusion of one Al adatom on Al(111)", "series": ["Adatoms on Al(111), in which the adatom changes", "Al adatoms on metals' close-packed faces, in which the substrate's metal changes", "Metals' own adatoms on metals' close-packed faces, in which the metal changes"], "substrate": "The cell has Al₆₄ and one adatom, in 11.28 × 11.28 Å at 60°, and is 22.4 Å high. It was cut from the fcc crystal (a = 3.990 Å in r²SCAN+rVV10), with close-packed rows along x, and its lowest 32 atoms are held. The clean slab was relaxed in each semilocal method, also from one random shake, which found nothing lower by over 0.02 eV. No other reconstruction was tried, whatever the real face does.", "method": {"r²SCAN+rVV10": "Plane-wave PAW in the DFT code, with a cutoff of 450 eV (the middle of a smooth one), 3 × 3 k-points centred on Γ, Gaussian smearing of 0.15 eV extrapolated to zero, and a dipole correction. Sites and saddles were run without spin, unless a test of each found a lower magnetic state. Each site and saddle is converged to 0.03 eV/Å on DFT's own forces, and each saddle's DFT curvature along its path is negative or nearly zero, unless a doubt says otherwise. Forces had an SCF tolerance of 1e-6 eV an atom, which is looser than the default. Each energy had the default, and the program's search for lower electronic states.", "PBEsol": "Converged in the same way at its own lattice constant (+0.6%), with a cutoff of 420 eV. Its points began at r²SCAN+rVV10's, and it had no search of its own for other sites or paths.", "RPBE": "Converged in the same way at its own lattice constant (+1.9%), with a cutoff of 420 eV. Its points began at r²SCAN+rVV10's, and it had no search of its own for other sites or paths.", "search": "The learned potential PET-MAD-S v1.6.0, corrected to this case's 9 r²SCAN+rVV10 points, proposed the structures. From 6 unlike places it found 2 sites and traced 2 paths between sites, and 4 exchanges with one surface atom, of which DFT followed the lowest if it came within about 0.6 eV of the hops. Every energy here is DFT's, but which sites a saddle joins, and the stability of each point in other directions, rest on that corrected potential.", "left_out": "The energies have no zero-point or thermal part, and no spin–orbit coupling. The cell is neutral, and the surface has no defects but those named."}, "known_errors": ["Against 87 measured barriers on flat faces, mostly of metals, r²SCAN+rVV10's median error is 26% (0.08 eV), more often too high than too low, which misses our mark of 20%. Between cases that share an adatom or a substrate and differ by over 0.1 eV, it has the right order in 169 of 186 pairs, with a mean error of 47% of the mean difference. The measurements have errors too, and those of different laboratories sometimes differ severalfold. On the 67 that all three have, the median errors are 25% in r²SCAN+rVV10, 26% in PBEsol and 19% in RPBE.", "Against 26 measured adsorption energies of metal atoms, nearly all on metals, r²SCAN+rVV10's median error is 26% (0.53 eV; always guessing the measured median gives 15%), and it binds too strongly in 21. That misses our mark of 10%.", "A harder search from other starts, begun on another potential, was made for 24 random cases of this sort. It changed none of 31 barriers by over 0.03 eV, and 2 more had a value in only one of the searches. Rearranged structures are only met by chance, and it met one over 0.1 eV below the usual search's lowest in 1 of those cases. In one its lowest site was 1.6 eV (20%) higher.", "In 15 random cases on flat metals, two more layers with a finer k-mesh and more vacuum changed barriers by a mean of 0.01 eV (2% of their mean size) and at most 0.03 eV, and adsorption energies by a mean of 0.04 eV (1% or less of their mean size) and at most 0.14 eV. In 1 case the larger cell gave no barrier. In one more the two cells' lowest sites were unlike structures, 2.8 eV apart.", "In 11 random cases on flat metals, a wider cell changed barriers by a mean of 0.01 eV (3% of their mean size) and at most 0.07 eV, and adsorption energies by a mean of 0.04 eV (1% of their mean size) and at most 0.11 eV. In one more the two cells' lowest sites were unlike structures, 1.1 eV apart."], "meanings": "An adsorption energy is from the clean slab and the free atom, and is negative where the atom binds. A barrier for hopping is the highest saddle on the lowest route that was found from the adatom's lowest site to a copy of it, less that site's energy. A structure counts as rearranged, and not as a site, if an atom of the slab has left its place, or if the adatom lies over 2 Å below where it would touch the slab from above (by covalent radii).", "energies_eV": {"barrier for hopping, in the easiest direction": {"r²SCAN+rVV10": 0.049, "PBEsol": 0.038, "RPBE": 0.038}, "adsorption energy": {"r²SCAN+rVV10": -2.866, "PBEsol": -2.974, "RPBE": -2.454}}, "agreement_between_methods": ["The barrier for hopping spans 0.011 eV among these 3 methods, or 26% of their mean size.", "The adsorption energy spans 0.520 eV among these 3 methods, or 19% of their mean size.", "They agree on the sign of each energy that more than one of them gives."], "rates_per_second": {"about": "At 25, 100, 250 and 400 °C, for crossing one copy of that saddle from the site that its barrier counts from, by transition-state theory with no tunnelling or recrossing. Every method takes r²SCAN+rVV10's prefactors, which treat the adatom alone, on a held slab, as a quantum harmonic oscillator. The prefactors haven't been checked against measurements, and an error of 0.1 eV in a barrier changes a rate 49-fold at 25 °C and 5.6-fold at 400 °C.", "hopping, in the easiest direction": {"prefactor": "3.6e12, 3.5e12, 3.5e12, 3.5e12 (from vibrations of 4.1, 4.1 and 6.9 THz at the site, and 4.8 and 6.8 THz across the saddle)", "note": "The barrier is under 3 kT from 25 °C in r²SCAN+rVV10, PBEsol and RPBE. The motion is then no longer by separate hops, and the rate is only a scale.", "r²SCAN+rVV10": "5.3e11, 7.7e11, 1.2e12, 1.5e12", "PBEsol": "8.1e11, 1.1e12, 1.5e12, 1.8e12", "RPBE": "8.1e11, 1.1e12, 1.5e12, 1.8e12", "fastest_over_slowest": "1.5, 1.4, 1.3, 1.2"}}, "routes_in_r²SCAN+rVV10": {"barrier for hopping, in the easiest direction": "Routes of this height span the whole plane. On the corrected potential one of them has 2 moves, of 1.6 and 1.6 Å, and advances by (-1.4, -2.4) Å."}, "sites_and_saddles_in_r²SCAN+rVV10": {"lowest site": {"place": "an hcp hollow (above an atom of the second layer)", "nearest_neighbours_A": "3 Al at 2.64", "height_over_the_clean_slab's_outermost_atom_A": 1.95, "most_displaced_atom_of_the_slab": "Al, by 0.11 Å", "adatom's_Hirshfeld_moment_muB": 0.0, "change_in_the_work_function_eV": 0.06, "atoms_around_the_adatom_A": "Al 0.00 0.00 0.00; Al 1.49 0.86 -2.00; Al -1.49 0.86 -2.00; Al 0.00 -1.72 -2.00; Al 2.85 -1.65 -1.95; Al 0.00 3.29 -1.95; Al -2.85 -1.65 -1.95"}, "saddle of the hop": {"energy_over_the_lowest_site_eV": 0.049, "place": "0.3 Å from an fcc hollow (above no atom of the second layer)", "nearest_neighbours_A": "2 Al at 2.61, 1 Al at 2.76", "height_over_the_clean_slab's_outermost_atom_A": 1.98, "most_displaced_atom_of_the_slab": "Al, by 0.15 Å", "adatom's_Hirshfeld_moment_muB": 0.0, "change_in_the_work_function_eV": 0.08, "adatom's_rough_share_of_the_motion_along_the_path": 0.74, "atoms_around_the_adatom_A": "Al 0.00 0.00 0.00; Al 1.19 -1.09 -2.06; Al -0.35 1.57 -2.06; Al -1.70 -0.98 -1.93; Al 2.47 1.43 -1.93; Al -0.31 -3.47 -1.99; Al -3.16 1.47 -1.99"}, "other site 1": {"energy_over_the_lowest_site_eV": 0.043, "place": "an fcc hollow (above no atom of the second layer)", "nearest_neighbours_A": "3 Al at 2.66", "height_over_the_clean_slab's_outermost_atom_A": 2.0, "most_displaced_atom_of_the_slab": "Al, by 0.08 Å", "adatom's_Hirshfeld_moment_muB": 0.0, "change_in_the_work_function_eV": 0.08, "atoms_around_the_adatom_A": "Al 0.00 0.00 0.00; Al -1.48 -0.85 -2.04; Al 1.47 -0.85 -2.04; Al 0.00 1.70 -2.04; Al 2.83 1.63 -2.00; Al 0.00 -3.27 -2.00; Al -2.84 1.64 -2.00"}}, "clean_surface": {"work_function_eV": {"r²SCAN+rVV10": 4.14, "PBEsol": 4.09, "RPBE": 3.94}}, "free_atom": {"moment_muB": {"r²SCAN+rVV10": 1.0, "PBEsol": 1.0, "RPBE": 1.0}}, "run_times": ["r²SCAN+rVV10 relaxation of a bulk metal in the DFT code (1 atoms): 7 s on 8 vCPUs (AMD EPYC).", "r²SCAN+rVV10 relaxation of a clean slab (64 atoms): 74 s on 16 vCPUs (AMD EPYC).", "search for sites and paths on the learned potential PET-MAD-S v1.6.0 (65 atoms): 212 s on 8 vCPUs (AMD EPYC).", "r²SCAN+rVV10 single points that steer the search in the DFT code (65 atoms): 31 s on 16 vCPUs (AMD EPYC).", "search for sites and paths on the learned potential PET-MAD-S v1.6.0, corrected to the DFT points so far, 5 runs (65 atoms): 50 to 192 s each on 8 vCPUs (AMD EPYC, Intel Xeon).", "r²SCAN+rVV10 points that settle a minimum, and its search for lower states, in the DFT code, 2 runs (65 atoms): 70 to 74 s each on 16 vCPUs (AMD EPYC).", "r²SCAN+rVV10 points that settle a saddle, and its search for lower states, in the DFT code (65 atoms): 89 s on 16 vCPUs (AMD EPYC).", "r²SCAN+rVV10 single point of a clean slab, with the search for lower states, in the DFT code (64 atoms): 85 s on 16 vCPUs (AMD EPYC).", "r²SCAN+rVV10 states of a free atom in the DFT code (1 atoms): 222 s on 8 vCPUs (AMD EPYC).", "r²SCAN+rVV10 single points for the adatom's vibrations in the DFT code, 2 runs (65 atoms): 48 to 51 s each on 16 vCPUs (AMD EPYC).", "PBEsol relaxation of a bulk metal in the DFT code (1 atoms): 5 s on 8 vCPUs (AMD EPYC).", "PBEsol relaxation of a clean slab, 2 runs (64 atoms): 7 to 40 s each on 16 vCPUs (AMD EPYC).", "PBEsol single point of a clean slab, with the search for lower states, in the DFT code (64 atoms): 60 s on 16 vCPUs (AMD EPYC).", "PBEsol states of a free atom in the DFT code (1 atoms): 65 s on 8 vCPUs (AMD EPYC).", "PBEsol points that settle a minimum, and its search for lower states, in the DFT code, 2 runs (65 atoms): 43 to 47 s each on 16 vCPUs (AMD EPYC).", "PBEsol points that settle a saddle, and its search for lower states, in the DFT code (65 atoms): 49 s on 16 vCPUs (AMD EPYC).", "RPBE relaxation of a bulk metal in the DFT code (1 atoms): 6 s on 8 vCPUs (AMD EPYC).", "RPBE relaxation of a clean slab, 2 runs (64 atoms): 7 to 44 s each on 16 vCPUs (AMD EPYC).", "RPBE single point of a clean slab, with the search for lower states, in the DFT code (64 atoms): 57 s on 16 vCPUs (AMD EPYC).", "RPBE states of a free atom in the DFT code (1 atoms): 41 s on 8 vCPUs (AMD EPYC).", "RPBE points that settle a minimum, and its search for lower states, in the DFT code, 2 runs (65 atoms): 43 to 55 s each on 16 vCPUs (AMD EPYC).", "RPBE points that settle a saddle, and its search for lower states, in the DFT code (65 atoms): 53 s on 16 vCPUs (AMD EPYC)."]}